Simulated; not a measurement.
{"formula": "RbPtF6", "space_group": "P-1", "property": "Bader charges", "method": {"name": "r²SCAN, with Bader's analysis of the density", "program": "our DFT code", "known_error": "In our tests on over 100 crystals, our DFT code's and VASP's mean charges of an element differed by 0.01 e in the median, and by about 0.3 e at most, in perchlorates, where our DFT code's match a calculation with all the electrons."}, "notes": ["Sites are numbered by element in the order of the structure's list, and are given only where an element's atoms differ by 0.05 e or more.", "A Bader charge is not an oxidation state: in a salt it's usually smaller, and in an alloy it also counts how the atoms share the space.", "Our own script averages the atoms' charges, and gives any maximum of the density on a bond between two like atoms of a non-metal or metalloid to those atoms.", "The values leave out spin–orbit coupling.", "The remaining notes are on the crystal's structure and ground state.", "The ground state's two gaps alone don't show whether spin–orbit coupling has inverted the bands.", "The magnetic orders were compared without spin–orbit coupling, which is strong on Pt, and can change which is lowest.", "r²SCAN can choose the wrong magnetic order, or give one to a crystal that really has none."], "caution": "The crystal's structure or ground state is in some doubt; see the notes after the results.", "values": {"mean_charges_e": {"Rb": 0.94, "Pt": 2.31, "F": -0.54}, "charges_of_unlike_sites_e": {"F1": -0.53, "F2": -0.52, "F3": -0.58}, "mean_basin_volumes_Å3": {"Rb": 25.0, "Pt": 11.1, "F": 14.9}}, "structure": {"cell": {"a": 4.957, "b": 5.03, "c": 5.164, "alpha": 97.65, "beta": 96.49, "gamma": 97.59}, "sites": [["Rb", "1a", 0, 0, 0], ["Pt", "1h", 0.5, 0.5, 0.5], ["F", "2i", 0.1811, 0.5795, 0.308], ["F", "2i", 0.2933, 0.1826, 0.5722], ["F", "2i", 0.425, 0.7088, 0.8168]], "relaxed_in": "r²SCAN", "starting_structure": "a calculated one from the Alexandria database"}, "ground_state": {"method": "r²SCAN", "program": "our DFT code", "energy_above_hull_meV_per_atom": 0, "magnetic_order": "ferromagnetic", "kind_of_order_is_decided_in_this_method": false}, "notes_on_the_results": {"notes": ["The remaining notes are on the crystal's structure and ground state.", "The crystal's relaxation began in space group C2/m with 8 atoms in the primitive cell, and didn't keep that symmetry.", "The magnetic order is undecided, since the lowest states are too close to rank with confidence.", "Without a U, the gap in r²SCAN of a compound with moments on an open d shell can be several times too narrow.", "Spin–orbit coupling takes the ground state's largest spin moment from 0.39 to 0.20 μB."]}, "run_times": {"this_property": ["Our DFT code, r²SCAN single point with Bader charges (16 atoms, 360 k-points, spin-polarised): 2.4 min on 16 vCPUs (Intel Xeon)."]}}